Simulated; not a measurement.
{"formula": "Sc3Ge2S", "space_group": "Immm", "property": "relaxed structure and formation energy", "method": {"name": "r²SCAN", "program": "dft", "known_error": "On alloys and other crystals with few anions or none in our tests, it missed measured formation enthalpies by 0.05 eV per atom and volumes by 1.5% on average. Its competing phases and elements may have used one too. Put on one zero, their energies agreed within 0.13 meV per atom in nine of ten, but about one magnetic run in fifty ended in another state."}, "notes": ["A learned potential took the relaxation's first steps, and DFT finished it. No distortion of lower symmetry was looked for, except any that an order of spins or orbitals brings, so the crystal may be unstable against one.", "The hull is built from a list of measured and predicted phases of these elements, in the same method. Most of those were relaxed by a learned potential and then loosely by DFT, which in a few left the potential's cell as it was.", "In our tests the cohesive energies of 22 transition metals missed by 0.4 eV per atom on average, and a compound carries its elements' errors in proportion.", "The states at the Fermi level are averaged over about 0.1 eV.", "A label such as Sc1 counts that element's sites, in the structure's order.", "The formation energy is relative to hcp Sc (ferromagnetic in r²SCAN, unlike the real metal; the moments lower it by about 40 meV per atom), diamond Ge and orthorhombic S₈.", "Our list of phases has no other structure of this formula, so none was compared."], "structure": {"cell": {"a": 3.659, "b": 5.446, "c": 11.955}, "sites": [["Sc", "2a", 0, 0, 0], ["Sc", "4i", 0, 0, 0.3397], ["Ge", "4j", 0.5, 0, 0.1677], ["S", "2d", 0.5, 0, 0.5]], "relaxed_in": "r²SCAN", "before_relaxation": {"source": "a calculated one from the Alexandria database", "space_group": "Immm", "cell": {"a": 3.578, "b": 5.469, "c": 12.196}, "sites": [["Sc", "2a", 0, 0, 0], ["Sc", "4i", 0, 0, 0.3421], ["Ge", "4j", 0.5, 0, 0.169], ["S", "2d", 0.5, 0, 0.5]]}}, "values": {"formation_energy_eV_per_atom": -1.246, "energy_above_hull_meV_per_atom": 81, "cohesive_energy_eV_per_atom": 5.05, "band_gap_eV": 0.0, "states_at_fermi_level_per_eV_per_atom": 0.42, "unenhanced_sommerfeld_coefficient_mJ_per_K2_per_mol_of_atoms": 0.99, "density_g_per_cm3": 4.35, "volume_Å3_per_atom": 19.85, "magnetic_order": "none", "dimensions_of_bonding": 3, "is_polar": false, "nearest_neighbours_Å": {"Sc–S": 2.65, "Sc–Ge": 2.71}, "neighbours": {"Sc1": "4 Ge at 2.71 Å, 2 S at 2.72 Å and 2 Sc at 3.66 Å", "Sc2": "2 S at 2.65 Å, 4 Ge (2 at 2.72 and 2 at 2.75 Å) and 2 Sc at 3.66 Å", "Ge": "6 Sc (2 at 2.71, 2 at 2.72 and 2 at 2.75 Å) [octahedron, angles 83 to 96°]", "S": "6 Sc (4 at 2.65 and 2 at 2.72 Å) [SSc₆ octahedron]"}, "shortest_distances_of_other_pairs_Å": {"Ge–Ge": 3.66}, "lowest_mixture_of_other_formulas": [{"formula": "ScGe", "space_group": "Cmcm", "share_of_atoms": 0.5, "formation_energy_eV_per_atom": -0.895, "structure_is_from": "the Materials Project"}, {"formula": "Sc3GeS2", "space_group": "Immm", "share_of_atoms": 0.5, "formation_energy_eV_per_atom": -1.76, "structure_is_from": "Alexandria"}], "energy_above_that_mixture_meV_per_atom": 81}, "notes_on_the_results": {"notes": ["No lower state came from starting with parallel spins."]}, "run_times": {"relaxation_and_ground_state": ["The learned potential PET-MAD, first guess at the structure, which DFT may not use (6 atoms): 12 s on 4 vCPUs (AMD EPYC).", "r²SCAN single point, 5 runs (6 atoms): from 10 s (320 k-points, light settings) to 20 s (960 k-points) on 4 vCPUs (AMD EPYC), summing to 68 s.", "r²SCAN relaxation (6 atoms, 320 k-points, 5 steps): 21 s on 4 vCPUs (AMD EPYC).", "r²SCAN relaxation (6 atoms, 960 k-points, 6 steps): 16 s on 16 vCPUs (AMD EPYC).", "r²SCAN single point with band energies (6 atoms, 432 k-points, bands at 307 k-points): 9 s on 16 vCPUs (AMD EPYC).", "Together these used 13 vCPU-minutes."]}}